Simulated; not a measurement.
{"material": "amorphous SiO₂/largely crystalline HfO₂ with an oxide layer of 50% Dy and 50% W", "family": "dipole layers between amorphous silica and largely crystalline hafnia", "design": {"dopant": "Dy", "codopant": "W", "share": 50}, "added_cations_1e14_per_cm2": {"Dy": 3.63, "W": 3.63}, "method": "Learned potentials made this structure. NEP89 quenched the two films, and PET-MAD relaxed them, and then, with every mass set to 25 u, melted the middle of the stack at 5000 K, held it at 3200 K for 4.5 ps, cooled it to 1400 K in 9 ps and then to 100 K, and relaxed it. r²SCAN in our DFT code at 500 eV (PAW, Γ point, dipole correction) then relaxed it for up to 12 steps, towards 0.12 eV/Å. Atoms tagged 0 stayed where the potentials put them, and those tagged 2 moved as one body. The undoped stacks' and crystalline oxides' values were calculated beforehand in our DFT code, with the same PAW files. A threshold shift is the vacuum step of a blank, which is the same stack with a layer of HfO₂, less this stack's. The learned potential is poor for open 4f shells, so it melted Y in place of Dy, and only the DFT relaxation tells the two apart. There Dy is trivalent, with its 4f electrons held in the core, so their levels are left out of the gap.", "check_against_measurements": "This method missed its check: for six elements, differences between mean shifts were 0.32 V off, where 0.25 was allowed and predicting no change gives 0.44. That supports a large change's direction, and not its size. The other quantities are unchecked. Measured with Dy alone, in other stacks: about −0.25 V from a 1 nm cap, of which an unknown share reached the interface (Van Elshocht et al., Journal of Vacuum Science and Technology B 27, 209, 2009). No measured shift was compared for W.", "limits": "There is no silicon channel, gate metal or fixed charge, and the layer was put at the interface by hand. The potentials have no explicit long-range electrostatics. PET-MAD's energies favour large dipoles more than r²SCAN's do, so it probably exaggerates differences between layers. The slab's free faces can set its gap. The melt's height is fixed by an assumed volume for each oxide, which the added thickness mostly repeats.", "note": "This is one small glass. Its step scatters from glass to glass by 0.6 to 1.2 V, depending on the layer, so only the mean of many is a prediction. A state's shares are as our DFT code divides it among the atoms, and another division would give other shares.", "caution": "Some of these results are doubtful; see the notes after them.", "zero_of_the_shifts": "The blank only adds HfO₂ to HfO₂, which should shift nothing, yet its vacuum step lies 0.26 ± 0.05 V from that of the stack with no layer, for an unknown cause. So the zero of these shifts is unsure by about that much, and those from the blank were mostly more negative than the measured ones.", "threshold_shift_of_all_cells_V": {"mean": -0.297, "standard_error": 0.073, "cells": 128, "mean_from_the_stack_with_no_layer": -0.032}, "r2SCAN": {"vacuum_step_hafnia_less_silica_eV": -0.773, "slab_gap_eV": 3.112, "highest_filled_state_shares": {"O": 0.96, "Si": 0.0, "Hf": 0.04, "W": 0.0, "Dy": 0.0}, "lowest_empty_state_shares": {"O": 0.39, "Si": 0.0, "Hf": 0.06, "W": 0.54, "Dy": 0.02}, "threshold_shift_V": -0.846, "largest_force_left_eV_per_angstrom": 0.199, "dopants": {"Dy": {"effective_coordination_number": 5.02, "oxygen_bond_angstrom": 2.251, "share_of_its_oxygens_on_Si": 0.52, "share_of_its_oxygens_on_Hf": 0.38}, "W": {"effective_coordination_number": 4.64, "oxygen_bond_angstrom": 1.85, "share_of_its_oxygens_on_Si": 0.0, "share_of_its_oxygens_on_Hf": 0.74}}, "Si_O_Si_bridges": 44, "oxygens_on_one_Si": 8, "O_O_bonds": 0}, "structure_from_the_learned_potentials": {"cell_angstrom": [10.5, 10.5, 30.0], "elements": "O O O O O O Si Si O Si Si O Si Si O O O Si O O O O O Si O Si O O O O O O Si O O Si Si Si O Si O O O O Si O O O Si O O Si Si Si O Si O O O Si O Si O O O Si O O O Si O O O Hf O Hf O O Hf O O O O O Hf Hf O O O O O O Hf O Hf O O O O Hf O O O O O O Hf Hf Hf Hf O O Hf O O O Hf Hf O O O Hf O O O Hf Hf Hf O Hf O O O Hf Hf O O Hf O O O O O Hf W Dy O O O W O O O O O O O O Dy O Dy Dy O W O O O W O O", "tags": "01001011010111000000111110000110010111011001010100001110001000111111111121122112221212221211211211112221111212112222212221212222212112111211211111111111111111111111111111", "positions_angstrom": [[6.141, 8.973, 7.389], [8.208, 5.394, 12.657], [9.391, 1.949, 9.149], [10.166, 5.298, 6.343], [1.063, 7.773, 9.933], [6.963, 2.756, 8.502], [8.326, 3.212, 9.276], [10.264, 10.225, 12.103], [1.742, 6.793, 5.571], [4.418, 8.93, 10.637], [8.683, 5.002, 6.949], [9.005, 0.224, 11.199], [8.504, 3.772, 12.321], [2.658, 0.814, 11.735], [5.403, 3.307, 6.544], [3.148, 7.397, 7.748], [1.824, 9.548, 8.072], [3.17, 6.574, 6.343], [3.683, 3.306, 8.522], [4.172, 9.455, 9.138], [5.807, 9.21, 11.452], [7.698, 2.947, 13.407], [5.552, 5.917, 13.179], [3.161, 3.475, 10.066], [4.372, 7.29, 10.381], [0.199, 6.823, 6.093], [8.494, 9.266, 6.665], [4.538, 7.1, 5.615], [6.724, 8.22, 5.094], [10.125, 3.576, 12.204], [5.45, 0.517, 15.814], [7.877, 6.436, 6.728], [0.592, 8.653, 8.659], [4.168, 4.642, 10.653], [10.077, 9.801, 9.142], [9.037, 0.417, 9.595], [1.05, 7.479, 11.522], [6.449, 9.084, 12.944], [7.638, 0.006, 8.903], [6.828, 6.216, 12.297], [3.437, 9.915, 11.514], [3.407, 5.007, 6.595], [8.854, 4.558, 8.522], [0.488, 5.964, 11.827], [5.357, 8.448, 6.032], [8.462, 1.188, 15.518], [4.016, 9.436, 6.374], [1.086, 0.44, 11.518], [8.147, 7.855, 5.883], [7.968, 3.675, 6.264], [6.979, 1.038, 6.556], [7.304, 10.127, 7.377], [2.591, 2.843, 13.99], [5.074, 5.844, 10.001], [7.218, 10.452, 13.418], [4.506, 4.257, 7.51], [0.11, 7.644, 7.495], [5.345, 5.358, 8.424], [5.399, 8.655, 14.099], [3.329, 9.028, 7.822], [9.567, 7.525, 5.115], [6.842, 2.643, 6.892], [7.964, 3.481, 10.813], [7.439, 7.744, 12.712], [2.433, 7.564, 12.27], [8.536, 10.433, 14.467], [3.204, 1.985, 10.735], [2.782, 1.395, 13.252], [6.533, 5.992, 10.715], [0.973, 4.391, 11.807], [10.409, 8.557, 12.131], [9.9, 0.207, 13.593], [10.36, 3.502, 24.904], [0.019, 9.091, 19.512], [1.564, 10.475, 19.253], [10.358, 10.193, 23.379], [5.109, 9.074, 23.092], [6.778, 5.057, 21.286], [5.233, 6.223, 20.688], [5.108, 6.352, 22.892], [5.109, 3.823, 23.082], [6.857, 3.503, 24.902], [1.686, 4.902, 19.419], [8.608, 9.078, 23.086], [5.368, 1.311, 20.786], [6.858, 4.941, 23.373], [10.361, 6.309, 24.844], [10.356, 1.059, 24.856], [1.22, 6.623, 16.804], [1.608, 9.073, 23.087], [10.369, 5.059, 21.285], [3.368, 5.611, 21.348], [1.608, 7.6, 24.476], [3.938, 2.762, 20.45], [10.415, 3.706, 19.359], [8.609, 3.828, 23.09], [6.723, 6.041, 18.594], [4.138, 3.13, 14.61], [1.268, 0.18, 15.923], [3.357, 9.417, 19.432], [5.116, 1.102, 22.895], [8.608, 6.355, 22.89], [3.356, 8.749, 24.906], [9.536, 1.885, 18.655], [2.712, 5.394, 14.98], [10.051, 7.366, 20.325], [4.208, 4.48, 16.109], [1.608, 2.354, 24.481], [8.52, 6.02, 20.697], [5.108, 7.602, 24.479], [1.457, 2.938, 15.156], [4.361, 5.188, 19.12], [10.361, 4.939, 23.373], [3.359, 6.306, 24.848], [1.613, 6.35, 22.89], [10.357, 8.75, 24.903], [3.358, 10.187, 23.378], [4.907, 9.228, 16.092], [6.858, 6.309, 24.847], [6.859, 8.751, 24.905], [8.61, 1.107, 22.895], [1.518, 1.252, 20.78], [1.61, 3.82, 23.086], [6.829, 10.311, 21.212], [3.36, 3.5, 24.903], [3.36, 4.939, 23.373], [8.608, 7.605, 24.475], [5.11, 2.355, 24.477], [3.361, 1.058, 24.847], [6.66, 9.056, 19.485], [1.605, 1.1, 22.898], [7.133, 7.536, 20.633], [4.405, 2.956, 17.698], [6.859, 10.193, 23.38], [8.683, 1.175, 20.478], [10.422, 10.374, 21.194], [6.279, 4.436, 16.282], [8.609, 2.355, 24.482], [8.513, 8.975, 15.067], [10.309, 2.411, 20.98], [6.863, 1.06, 24.855], [2.574, 4.347, 17.219], [5.174, 0.038, 19.202], [1.495, 6.306, 20.805], [1.086, 5.068, 16.035], [3.754, 6.974, 13.791], [10.41, 5.361, 14.731], [0.608, 8.228, 14.83], [8.87, 4.837, 19.197], [1.516, 8.949, 16.156], [1.958, 8.069, 20.008], [3.119, 8.584, 15.166], [0.058, 3.955, 17.166], [6.289, 8.31, 17.369], [4.847, 6.519, 16.11], [8.07, 6.502, 15.986], [3.344, 0.122, 21.193], [2.164, 3.94, 12.83], [6.458, 2.25, 15.006], [7.028, 2.247, 20.382], [10.38, 1.81, 16.556], [9.268, 7.192, 14.15], [3.256, 9.224, 17.438], [3.334, 3.692, 18.949], [0.328, 8.829, 17.565], [4.776, 8.047, 19.93], [8.57, 9.858, 19.301], [6.573, 6.291, 16.877], [1.787, 2.509, 19.144], [1.635, 4.04, 10.341]]}, "structure_after_r2SCAN": {"cell_angstrom": [10.5, 10.5, 30.0], "elements": "O O O O O O Si Si O Si Si O Si Si O O O Si O O O O O Si O Si O O O O O O Si O O Si Si Si O Si O O O O Si O O O Si O O Si Si Si O Si O O O Si O Si O O O Si O O O Si O O O Hf O Hf O O Hf O O O O O Hf Hf O O O O O O Hf O Hf O O O O Hf O O O O O O Hf Hf Hf Hf O O Hf O O O Hf Hf O O O Hf O O O Hf Hf Hf O Hf O O O Hf Hf O O Hf O O O O O Hf W Dy O O O W O O O O O O O O Dy O Dy Dy O W O O O W O O", "tags": "01001011010111000000111110000110010111011001010100001110001000111111111121122112221212221211211211112221111212112222212221212222212112111211211111111111111111111111111111", "positions_angstrom": [[6.141, 8.973, 7.389], [8.288, 5.288, 12.65], [9.391, 1.949, 9.149], [10.166, 5.298, 6.343], [1.05, 7.72, 9.887], [6.963, 2.756, 8.502], [8.327, 3.206, 9.275], [10.326, 10.15, 12.063], [1.742, 6.793, 5.571], [4.526, 8.912, 10.61], [8.683, 5.002, 6.949], [9.061, 0.216, 11.202], [8.555, 3.664, 12.322], [2.718, 0.732, 11.692], [5.403, 3.307, 6.544], [3.148, 7.397, 7.748], [1.824, 9.548, 8.072], [3.17, 6.574, 6.343], [3.683, 3.306, 8.522], [4.172, 9.455, 9.138], [5.96, 9.185, 11.349], [7.798, 2.822, 13.42], [5.646, 5.81, 13.126], [3.186, 3.438, 10.067], [4.46, 7.266, 10.4], [0.199, 6.823, 6.093], [8.494, 9.266, 6.665], [4.538, 7.1, 5.615], [6.724, 8.22, 5.094], [10.174, 3.477, 12.165], [5.657, 0.306, 15.736], [7.877, 6.436, 6.728], [0.592, 8.653, 8.659], [4.189, 4.614, 10.658], [10.077, 9.801, 9.142], [9.042, 0.416, 9.599], [1.051, 7.413, 11.469], [6.586, 9.007, 12.847], [7.638, 0.006, 8.903], [6.927, 6.12, 12.259], [3.587, 9.88, 11.536], [3.407, 5.007, 6.595], [8.854, 4.558, 8.522], [0.519, 5.889, 11.793], [5.357, 8.448, 6.032], [8.627, 1.067, 15.512], [4.016, 9.436, 6.374], [1.17, 0.289, 11.435], [8.147, 7.855, 5.883], [7.968, 3.675, 6.264], [6.979, 1.038, 6.556], [7.304, 10.127, 7.377], [2.72, 2.762, 13.889], [5.121, 5.8, 10.011], [7.374, 10.34, 13.367], [4.506, 4.257, 7.51], [0.11, 7.644, 7.495], [5.345, 5.358, 8.424], [5.5, 8.553, 13.949], [3.329, 9.028, 7.822], [9.567, 7.525, 5.115], [6.842, 2.643, 6.892], [7.97, 3.424, 10.82], [7.546, 7.647, 12.631], [2.445, 7.542, 12.171], [8.665, 10.324, 14.446], [3.241, 1.935, 10.712], [2.784, 1.289, 13.21], [6.603, 5.914, 10.678], [1.003, 4.313, 11.765], [10.406, 8.477, 12.085], [10.029, 0.114, 13.573], [10.705, 3.27, 24.779], [0.366, 8.884, 19.492], [1.922, 10.258, 19.204], [10.703, 9.96, 23.253], [5.453, 8.842, 22.966], [7.149, 4.841, 21.168], [5.58, 5.93, 20.524], [5.453, 6.12, 22.767], [5.454, 3.59, 22.957], [7.201, 3.271, 24.776], [2.025, 4.588, 19.363], [8.953, 8.845, 22.96], [5.644, 1.051, 20.67], [7.203, 4.709, 23.247], [10.706, 6.076, 24.718], [10.701, 0.827, 24.73], [1.456, 6.544, 16.669], [1.952, 8.84, 22.962], [10.705, 4.806, 21.148], [3.713, 5.426, 21.223], [1.952, 7.368, 24.35], [3.884, 2.213, 20.225], [10.681, 3.55, 19.253], [8.954, 3.595, 22.964], [6.813, 5.796, 18.473], [4.287, 3.026, 14.403], [1.488, 0.066, 15.88], [3.694, 9.138, 19.334], [5.461, 0.869, 22.769], [8.953, 6.122, 22.764], [3.7, 8.516, 24.781], [9.695, 1.78, 18.554], [2.886, 5.316, 14.811], [10.43, 7.188, 20.372], [4.402, 4.401, 15.862], [1.953, 2.121, 24.355], [8.878, 5.856, 20.621], [5.452, 7.369, 24.353], [1.674, 2.9, 15.126], [4.754, 4.534, 19.208], [10.705, 4.707, 23.247], [3.704, 6.074, 24.722], [1.958, 6.117, 22.764], [10.701, 8.517, 24.777], [3.703, 9.954, 23.252], [5.089, 9.027, 15.985], [7.202, 6.077, 24.721], [7.204, 8.518, 24.779], [8.954, 0.875, 22.769], [1.969, 1.112, 20.618], [1.955, 3.588, 22.96], [7.099, 10.053, 21.088], [3.704, 3.268, 24.778], [3.704, 4.706, 23.248], [8.952, 7.372, 24.349], [5.455, 2.123, 24.351], [3.706, 0.826, 24.722], [6.998, 8.863, 19.359], [1.949, 0.868, 22.772], [7.494, 7.312, 20.431], [4.536, 2.668, 17.325], [7.203, 9.96, 23.254], [9.021, 0.967, 20.382], [10.741, 10.174, 21.099], [6.443, 4.301, 16.125], [8.954, 2.122, 24.356], [8.619, 8.859, 15.032], [10.709, 2.181, 20.814], [7.208, 0.828, 24.73], [2.884, 4.406, 17.124], [5.487, -0.199, 19.065], [1.846, 6.062, 20.696], [1.284, 4.977, 15.918], [3.836, 6.921, 13.615], [10.599, 5.285, 14.637], [0.718, 8.165, 14.764], [9.192, 4.764, 19.046], [1.696, 8.82, 16.076], [2.279, 7.78, 19.799], [3.272, 8.454, 15.055], [0.301, 3.869, 17.065], [6.538, 8.114, 17.237], [5.066, 6.427, 15.968], [8.307, 6.326, 15.931], [3.7, -0.232, 21.112], [2.219, 3.839, 12.744], [6.633, 2.122, 15.092], [7.307, 1.996, 20.332], [10.623, 1.686, 16.531], [9.393, 7.095, 14.089], [3.49, 9.021, 17.338], [3.516, 3.338, 18.653], [0.55, 8.705, 17.507], [5.116, 7.758, 19.766], [8.905, 9.665, 19.218], [6.769, 6.151, 16.77], [1.918, 2.24, 18.676], [1.651, 3.987, 10.291]]}, "notes_on_the_results": {"known_limit": "Where our DFT code holds a lanthanide's 4f shell in the core, it uses pslibrary's PAW files with an added f projector. That projector was set by agreement with VASP, so a repeat in VASP isn't wholly independent. "}, "run_times": ["melt and quench of 2 cells with the learned potential PET-MAD, 64 runs (170 atoms): 2,054 to 5,430 s each on 4 vCPUs (AMD EPYC, Intel Xeon).", "r²SCAN relaxation in our DFT code, 128 runs (170 atoms): 115 to 960 s each on 16 vCPUs (AMD EPYC, Intel Xeon).", "HSE06 single point in our DFT code, 4 runs (170 atoms): 704 to 1,156 s each on 16 vCPUs (AMD EPYC, Intel Xeon)."]}